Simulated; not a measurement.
{"formula": "Y2Pd4AlSi3", "space_group": "P-4m2", "property": "orbital make-up of the electronic states", "method": {"name": "r²SCAN, with Löwdin's projections of the states", "program": "our DFT code", "known_error": "In our tests on 61 crystals, our DFT code and VASP agreed within 0.05 eV on a centre and 1 point on a share nine times in ten, but another choice of orbitals often changes a share by 10 to 60% of itself, and typically moves a centre by 0.1 eV, or by 0.3 for an early metal's d and 0.7 for a metal's p."}, "notes": ["Our DFT code projects the states on free atoms' orbitals, made orthogonal by Löwdin's method, and our own script averages over energy, so counts and shares are approximate.", "A shell's centre is the mean energy of the middle 80% of its filled states, over all its element's atoms, and its marks are the means around their 10% and 90% points. Its count includes its share of the bonds, so a formally empty shell has one too.", "Energies are from the Fermi level, and states are counted down to −12 eV, or −17 for Y 4d, Al 3p and Si 3p. A shell may have gaps between its marks, so its centre is a mean and needn't be a level. Weight in a distant band can pull a mark far out, and the centre too.", "Densities of states are of both spins, and are converged to about 5%, except beside narrow peaks and in dips. Those at the Fermi level are averaged over about 0.1 eV, so beside a steep edge they take in its tail.", "The rest of the states lies in shells that aren't named, such as most elements' outer s, or in no orbital, as between the atoms. Most metals' empty p shells aren't projected on, so their neighbours' counts and shares take in part of that weight.", "The d shell of Y is wide enough to take in part of the neighbours' states, so its weight in the filled states and at the Fermi level can be too high."], "structure": {"cell": {"a": 4.126, "c": 10.177}, "sites": [["Y", "2g", 0, 0.5, 0.2477], ["Pd", "1a", 0, 0, 0], ["Pd", "1b", 0.5, 0.5, 0], ["Pd", "2g", 0, 0.5, 0.6351], ["Al", "1c", 0.5, 0.5, 0.5], ["Si", "1d", 0, 0, 0.5], ["Si", "2g", 0, 0.5, 0.8686]], "relaxed_in": "r²SCAN", "starting_structure": "a calculated one from the Alexandria database"}, "values": {"filled_shells": {"Y 4d": {"electrons_per_atom": 2.0, "centre_eV": -2.5, "lower_mark_eV": -7.2, "upper_mark_eV": -0.3}, "Pd 4d": {"electrons_per_atom": 9.2, "centre_eV": -4.12, "lower_mark_eV": -5.7, "upper_mark_eV": -2.3}, "Al 3p": {"electrons_per_atom": 2.2, "centre_eV": -3.49, "lower_mark_eV": -8.4, "upper_mark_eV": -0.5}, "Si 3p": {"electrons_per_atom": 2.9, "centre_eV": -3.49, "lower_mark_eV": -6.0, "upper_mark_eV": -0.6}}, "states_at_the_fermi_level_per_eV_per_atom": 0.47, "mean_states_per_eV_per_atom_in_ranges_from_the_fermi_level": {"−1.5 to 0 eV": 0.51, "−0.3 to 0 eV": 0.44, "0 to 0.3 eV": 0.45, "0 to 1.5 eV": 0.35}, "shares_at_the_fermi_level_percent": {"Y 4d": 32, "Si 3p": 27, "Pd 4d": 23, "Al 3p": 8, "the rest": 10}, "states_at_the_fermi_level_per_eV_per_atom_of_its_element": {"Y 4d": 0.75, "Pd 4d": 0.27, "Al 3p": 0.38, "Si 3p": 0.43}}, "ground_state": {"method": "r²SCAN", "program": "our DFT code", "energy_above_hull_meV_per_atom": 32, "magnetic_order": "none"}, "notes_on_the_results": {"notes": ["Within 1.5 eV of the Fermi level the density of states, per eV and atom and averaged over about 0.1 eV, is highest (0.65) at −0.50 eV. Within 1.5 eV of the Fermi level it is lowest (0.28) at +0.95 eV."]}, "run_times": {"this_property": ["Our DFT code, r²SCAN single point with density of states (10 atoms, 324 k-points, 1,792-point k-mesh for the density of states): 27 s on 16 vCPUs (AMD EPYC)."]}}